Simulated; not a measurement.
{"formula": "Zn2WO4", "space_group": "C2/c", "property": "point defect", "of": {"defect": "W on Zn's site"}, "method": {"name": "HSE06 supercell at one k-point, with the atoms held where r²SCAN left them after a search in PBEsol, and corrected for its size", "program": "VASP 6.6.1, with our DFT code for the band gap and the permittivities, and pydefect 0.10.1 for the correction"}, "notes": ["Charges from +3 to −4 were calculated, in a supercell of 70 atoms whose images lie 10.2 Å apart. There, at one mean-value k-point, away from Γ, VASP relaxed 35 defect structures with PBEsol, and then, with r²SCAN, the best at each charge that the defect held. A relaxation stops, often at its first step in the second functional, once it is predicted to gain under 4 meV more in the first or 8 meV in the second, and that gain is counted. One that runs out of steps may have up to 50 meV left. The size correction (after Kumagai and Oba) uses a static permittivity of 13 to 31 by axis.", "Each charge's spin was chosen at a k-point that splits degenerate levels, and in PBEsol unless another came close there, so a higher one may be the true one. Only the nearest neighbours are listed, so longer bonds may be left out.", "The remaining notes are on the crystal's structure and ground state.", "The gap in r²SCAN is typically 20 to 30% too narrow, by our tests."], "caution": "Some of these results are doubtful; see the notes after them.", "structure": {"cell": {"a": 7.924, "b": 10.906, "c": 4.787, "beta": 115.23}, "sites": [["Zn", "8f", 0.1433, 0.1192, 0.4662], ["W", "4e", 0, 0.6029, 0.25], ["O", "8f", 0.1522, 0.4502, 0.1577], ["O", "8f", 0.1512, 0.2948, 0.676]], "relaxed_in": "r²SCAN", "starting_structure": "a calculated one from the Open Quantum Materials Database"}, "values": {"host_band_gap_eV": 1.87, "stable_charges": [3, 2, 1, 0, -1, -3, -4], "transition_levels": [{"charges": "+3/+2", "above_valence_band_eV": 0.07, "below_conduction_band_eV": 1.8}, {"charges": "+2/+1", "above_valence_band_eV": 0.45, "below_conduction_band_eV": 1.42}, {"charges": "+1/0", "above_valence_band_eV": 0.61, "below_conduction_band_eV": 1.26}, {"charges": "0/-1", "above_valence_band_eV": 1.64, "below_conduction_band_eV": 0.23}, {"charges": "-1/-3", "above_valence_band_eV": 1.76, "below_conduction_band_eV": 0.11}, {"charges": "-3/-4", "above_valence_band_eV": 1.83, "below_conduction_band_eV": 0.04}]}, "ground_state": {"method": "r²SCAN", "program": "our DFT code", "energy_above_hull_meV_per_atom": 92, "magnetic_order": "none"}, "notes_on_the_results": {"notes": ["VASP then ran HSE06 on eight of the defect's structures and on the perfect cell, with the atoms held. Those are the states that were stable in r²SCAN or might become so, with any other spin that lay lowest in PBEsol but that neither of the two could hold, and the hybrid hasn't tested any other charge. The valence-band top is the perfect cell's highest level, moved by r²SCAN's step from its k-point to the true top, and the gap of 1.9 eV is HSE06's by our DFT code. These values leave out spin–orbit coupling, which narrows the ground state's gap by 0.05 eV.", "As the Fermi level rises through the gap, the defect's charge goes from +3 to +2, then +1, then 0, then −1, then −3, then −4. (+3/+2) lies 0.07 eV above the valence-band top and 1.80 eV below the conduction-band bottom. (+2/+1) lies 0.45 eV above the valence-band top and 1.42 eV below the conduction-band bottom. (+1/0) lies 0.61 eV above the valence-band top and 1.26 eV below the conduction-band bottom. (0/−1) lies 1.64 eV above the valence-band top and 0.23 eV below the conduction-band bottom. (−1/−3) lies 1.76 eV above the valence-band top and 0.11 eV below the conduction-band bottom. It takes more than one electron at once (negative U), and there the charge −2 lies 0.19 eV higher. (−3/−4) lies 1.83 eV above the valence-band top and 0.04 eV below the conduction-band bottom.", "Counting from the valence-band top, the study from r²SCAN's energies, in the same gap, has (+3/+2) at 0.06 eV; (+2/+1) at 0.46 eV; (+1/0) at 0.56 eV; (0/−3) at 1.56 eV.", "At a charge of +2, with two unpaired electrons and 67% of the atoms' spin on one W, it has 4 O at 1.85 to 2.23 Å, where Zn had 3 O at 1.99 to 2.22 Å and 1 Zn at 2.33 Å (of which 1 Zn is now 2.61 Å away), and lies 0.5 Å off the site, and one Zn atom has moved 0.9 Å away from the defect's site. At a charge of +1, with one unpaired electron and 79% of the atoms' spin on one W, it has 4 O at 1.90 to 2.14 Å, where Zn had 3 O at 1.99 to 2.22 Å and 1 Zn at 2.33 Å (of which 1 Zn is now 2.65 Å away), and lies 0.8 Å off the site, and one Zn atom has moved 0.8 Å away from the defect's site. At a charge of +3, with one unpaired electron and 77% of the atoms' spin on one W, it has 4 O at 1.80 to 2.17 Å, where Zn had 3 O at 1.99 to 2.22 Å and 1 Zn at 2.33 Å (of which 1 Zn is now 2.65 Å away), and lies 0.5 Å off the site, and one Zn atom has moved 0.9 Å away from the defect's site. At a charge of 0, it has 4 O at 1.88 to 2.16 Å, where Zn had 3 O at 1.99 to 2.22 Å and 1 Zn at 2.33 Å (of which 1 Zn is now 2.62 Å away), and lies 0.8 Å off the site, and one Zn atom has moved 0.8 Å away from the defect's site. At a charge of −1, with one unpaired electron and 73% of the atoms' spin on three W, it has 4 O at 1.92 to 2.16 Å, where Zn had 3 O at 1.99 to 2.22 Å and 1 Zn at 2.33 Å (of which 1 Zn is now 2.59 Å away), and lies 0.8 Å off the site, and 2 Zn atoms have moved 0.7 to 0.8 Å off their sites.", "At a charge of −4, HSE06 leaves a force of 1.3 eV/Å, net of any in the perfect cell, on an atom, so that state might gain up to some tenths of an eV by relaxing.", "Where W has a partly filled d or f shell, its levels are less sure, since its structures and spins come from semilocal functionals, and a hybrid too can misplace such a shell. That near the valence-band top, and at so high a charge, (+3/+2) may not lie in the gap at all, given the error of the correction for the cell's size. That near the conduction-band bottom, and at so high a charge, (−1/−3) and (−3/−4) may not lie in the gap at all, given the error of the correction for the cell's size.", "The charge +1 is stable by only 0.08 eV, which is within this method's error, so it may not be stable at all. In the study in r²SCAN, the last electron at a charge of −1 and −4 is bound hardly more deeply, if at all, than one that traps itself in the perfect crystal, which gains 0.22 eV with its self-interaction avoided. So it may belong or pass to the host, and those charges may not be stable."], "on_the_method": {"known_error": "This sort of defect wasn't checked systematically, but donors' levels deeper than 0.1 eV were 0.3 eV from measured ones on average, and anion vacancies' 0.5 eV."}}, "run_times": {"this_property": ["Our DFT code, r²SCAN single point (14 atoms, 60 k-points): 7 s on 4 vCPUs (AMD EPYC).", "Our DFT code, HSE06 single point with band energies (14 atoms, 90 k-points, bands at 4 k-points): 2.4 min on 16 vCPUs (AMD EPYC).", "Our DFT code, r²SCAN single point with band energies (14 atoms, 96 k-points, bands at 4 k-points): 11 s on 4 vCPUs (AMD EPYC).", "Our DFT code, r²SCAN DFPT Γ-point phonons, permittivity and Born charges with their ground state (14 atoms, 144 k-points, further k-points of its own for the field's response): 2.7 min on 16 vCPUs (AMD EPYC).", "pydefect, finite-size charge corrections, 45 runs: 2 to 3 s each on 4 vCPUs (AMD EPYC), summing to 1.9 min.", "Its runs, timed or not, include those on the perfect crystal, and the semilocal search for the defect's structures."]}}